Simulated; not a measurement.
{"formula": "YAg2AsSe4", "space_group": "P2/m", "property": "spin–orbit splittings at the band edges", "method": {"name": "r²SCAN with spin–orbit coupling", "program": "dft", "known_error": "In our tests on 11 semiconductors with no atom heavier than tellurium, r²SCAN's split-off energies were typically 5% under the measured ones (in Carrier and Wei, arXiv:cond-mat/0403409), while its gaps are usually too narrow, and its spin splittings have had only one test against measurement (Sakano et al., arXiv:1205.3005)."}, "notes": ["The bands, and so the gap, were made self-consistent with spin–orbit coupling, with no atom moved.", "The crystal has an inversion, which with time reversal keeps every level twofold, so no band's spins are split.", "Coordinates of k are in the reciprocal axes of the conventional cell.", "The remaining notes are on the crystal's structure and ground state.", "r²SCAN puts Cu's and Ag's filled d levels too high, so such a compound's gap is typically 0.6 to 1.1 eV too narrow, and can close."], "values": {"r²SCAN_gap_without_the_coupling_eV": 0.07, "r²SCAN_gap_with_the_coupling_eV": 0.06, "valence_top_at": "zone-boundary point k = (0, 0.5, 0)", "conduction_bottom_at": "zone-boundary point k = (0.5, 0, 0)", "valence_spin_splitting_meV": 0, "valence_spin_splitting_coefficient_α_eV_Å": 0, "conduction_spin_splitting_meV": 0, "conduction_spin_splitting_coefficient_α_eV_Å": 0}, "structure": {"cell": {"a": 6.911, "b": 4.034, "c": 6.998, "beta": 110.17}, "sites": [["Ag", "1a", 0, 0, 0], ["Ag", "1f", 0, 0.5, 0.5], ["Y", "1e", 0.5, 0.5, 0], ["As", "1g", 0.5, 0, 0.5], ["Se", "2m", 0.259, 0, 0.7404], ["Se", "2n", 0.2592, 0.5, 0.2618]], "relaxed_in": "r²SCAN", "starting_structure": "a calculated one from the Alexandria database"}, "ground_state": {"method": "r²SCAN", "program": "dft", "energy_above_hull_meV_per_atom": 80, "magnetic_order": "none"}, "notes_on_the_results": {"notes": ["Without the coupling, neither edge is a threefold level that lies clear of the other bands, so no split-off energy is given."]}, "run_times": {"this_property": ["r²SCAN+SOC single point with band energies (8 atoms, 80 k-points, with a search for the band edges over many further k-points): 15 s on 16 vCPUs (AMD EPYC)."]}}